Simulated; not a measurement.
{"formula": "Ta3Mo2Au", "space_group": "P4/mmm", "property": "Bader charges", "method": {"name": "r²SCAN, with Bader's analysis of the density", "program": "our DFT code", "known_error": "In our tests on over 100 crystals, our DFT code's and VASP's mean charges of an element differed by 0.01 e in the median, and by about 0.3 e at most, in perchlorates, where our DFT code's match a calculation with all the electrons."}, "notes": ["Sites are numbered by element in the order of the structure's list, and are given only where an element's atoms differ by 0.05 e or more.", "A Bader charge is not an oxidation state: in a salt it's usually smaller, and in an alloy it also counts how the atoms share the space.", "Our own script averages the atoms' charges, and gives any maximum of the density on a bond between two like atoms of a non-metal or metalloid to those atoms.", "Electrons between the atoms, as in an electride, count as an atom's unless the density has a maximum there.", "The values leave out spin–orbit coupling."], "values": {"mean_charges_e": {"Ta": 0.81, "Mo": -0.54, "Au": -1.34}, "charges_of_unlike_sites_e": {"Ta1": 0.65, "Ta2": 0.88}, "mean_basin_volumes_Å3": {"Ta": 15.2, "Mo": 17.6, "Au": 21.3}}, "structure": {"cell": {"a": 3.276, "c": 9.531}, "sites": [["Ta", "1a", 0, 0, 0], ["Ta", "2g", 0, 0, 0.3214], ["Mo", "2h", 0.5, 0.5, 0.1696], ["Au", "1d", 0.5, 0.5, 0.5]], "relaxed_in": "r²SCAN", "starting_structure": "a calculated one from the Alexandria database"}, "ground_state": {"method": "r²SCAN", "program": "our DFT code", "energy_above_hull_meV_per_atom": 61, "magnetic_order": "none"}, "run_times": {"this_property": ["Our DFT code, r²SCAN single point with Bader charges (6 atoms, 864 k-points): 19 s on 4 vCPUs (AMD EPYC)."]}}